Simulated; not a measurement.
{"formula": "Li3AlAs2", "space_group": "Ibam", "property": "relaxed structure and formation energy", "method": {"name": "r²SCAN", "program": "dft", "known_error": "On compounds other than oxides and halides in our tests, it missed measured formation enthalpies by 0.06 eV per atom and volumes by 1.6% on average. Its competing phases and elements may have used any of our builds. Put on one zero, their energies agreed within 0.13 meV per atom in nine of ten, but about one magnetic run in fifty ended in another state."}, "notes": ["A learned potential took the relaxation's first steps, and DFT finished it. No distortion of lower symmetry was looked for, except any that an order of spins or orbitals brings, so the crystal may be unstable against one.", "The hull is built from a list of measured and predicted phases of these elements, in the same method. Most of those were relaxed by a learned potential and then loosely by DFT, which in a few left the potential's cell as it was.", "A label such as Li1 counts that element's sites, in the structure's order.", "The formation energy is relative to bcc Li, fcc Al and black As (not its usual form).", "Our list of phases has no other structure of this formula, so none was compared.", "The gap in r²SCAN is typically 20 to 30% too narrow, by our tests."], "values": {"formation_energy_eV_per_atom": -0.763, "energy_above_hull_meV_per_atom": 0, "cohesive_energy_eV_per_atom": 3.11, "band_gap_eV": 1.54, "gap_is_direct": false, "least_direct_gap_eV": 1.85, "density_g_per_cm3": 3.07, "volume_Å3_per_atom": 17.83, "magnetic_order": "none", "dimensions_of_bonding": 3, "is_polar": false, "nearest_neighbours_Å": {"Al–As": 2.48, "Li–As": 2.59}, "neighbours": {"Li1": "4 As at 2.59 Å and 2 Al at 2.81 Å [LiAs₄ tetrahedron]", "Li2": "5 As at 2.60 to 3.07 Å, 2 Li at 3.09 Å and 2 Al at 3.11 Å", "Al": "4 As at 2.48 Å, 6 Li (2 at 2.81 and 4 at 3.11 Å) and 2 Al at 2.95 Å [AlAs₄ tetrahedron, angles 105 to 116°]", "As": "2 Al at 2.48 Å and 7 Li at 2.59 to 3.07 Å"}, "shortest_distances_of_other_pairs_Å": {"Li–Li": 2.95}, "lowest_mixture_of_other_formulas": [{"formula": "Li3As", "space_group": "P6_3/mmc", "share_of_atoms": 0.667, "formation_energy_eV_per_atom": -0.823, "structure_is_from": "the Materials Project"}, {"formula": "AlAs", "space_group": "F-43m", "share_of_atoms": 0.333, "formation_energy_eV_per_atom": -0.626, "structure_is_from": "the Materials Project"}], "energy_above_that_mixture_meV_per_atom": -6}, "measured": ["Measured on Li3AlAs2 (orthorhombic CaF2 superstructure, Ibca): density 2.99 g/cm³ (pycnometry).", "Measured on Li3AlAs2 (orthorhombic, Ibca): density 3.048 g/cm³ (calculated from lattice parameters, X-ray)."], "structure": {"cell": {"a": 5.624, "b": 12.885, "c": 5.904}, "sites": [["Li", "4a", 0, 0, 0.25], ["Li", "8j", 0.2454, 0.1813, 0], ["Al", "4b", 0.5, 0, 0.25], ["As", "8j", 0.2326, 0.3831, 0]], "relaxed_in": "r²SCAN", "before_relaxation": {"source": "a calculated one, made by putting other elements into a structure from the Materials Project or the Crystallography Open Database and relaxing it with the learned potential PET-OMat", "space_group": "Ibam", "cell": {"a": 5.582, "b": 12.904, "c": 5.964}, "sites": [["Li", "4a", 0, 0, 0.25], ["Li", "8j", 0.2434, 0.1793, 0], ["Al", "4b", 0.5, 0, 0.25], ["As", "8j", 0.2348, 0.3814, 0]]}}, "notes_on_the_results": {"notes": ["Through its 4 As, Li1 shares edges with 6 Li and 2 Al, and corners with 12 Li (Li–As–Li 124 to 136°) and 4 Al. Through its 5 As, Li2 shares edges with 10 Li and 2 Al, and corners with 10 Li (Li–As–Li 124 to 148°) and 6 Al. Through its 4 As, Al shares edges with 6 Li and 2 Al, and corners with 16 Li.", "The relaxed crystal is itself among the listed phases, one built by analogy with a form of Na₃AlAs₂.", "No moments survive from a start with parallel spins.", "The band gap is indirect, from Γ to the zone-boundary point k = (0, 1, 0). The least direct gap lies at a point near k = (0, 0.22, 0). Here k is in the reciprocal axes of the conventional cell."]}, "run_times": {"relaxation_and_ground_state": ["The learned potential PET-MAD, first guess at the structure, which DFT may not use (12 atoms): 10 s on 4 vCPUs (AMD EPYC).", "r²SCAN single point, 2 runs (12 atoms): 6 s (200 k-points) and 7 s (48 k-points, spin-polarised) on 4 vCPUs (AMD EPYC).", "r²SCAN relaxation (12 atoms, 48 k-points, 5 steps): 11 s on 4 vCPUs (AMD EPYC).", "r²SCAN single point with band energies, 4 runs (12 atoms, 48 k-points): from 5 s (bands at 19 k-points) to 10 s (bands at 54 k-points) on 4 vCPUs (AMD EPYC), summing to 27 s.", "Together these used 4.1 vCPU-minutes."]}}